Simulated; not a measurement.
{"material": "amorphous C₅₅B₄₀H₅ at 2.944 g/cm³", "nominal_atomic_percent": {"B": 40.0, "C": 55.0, "H": 5.0}, "how_its_cells_were_made": "Learned potentials (NEPs) cooled 6 melts of about 103 atoms (starting temperature 4000 K) at 8.8 to 560 K/ps, at the stated density. Of several coolings of each, the amorphous one of lowest energy was annealed by the learned potential PET-MAD. The amorphous ones were 6 from NEP89. VASP, in r²SCAN+rVV10 without spin, then relaxed each glass's atoms at 0 K. Springs hindered gas molecules from forming while it was hot. The density is an input. So fast a quench leaves far more dangling bonds than a real film has, and the composition may really crystallise or unmix.", "cell": "Number 6 of 6. One cell's values scatter about the glass's.", "atoms_in_the_cell": {"B": 41, "C": 57, "H": 5}, "structure": {"method": "A learned potential's quench, last relaxed in r²SCAN+rVV10 by our DFT code.", "cubic_cell_side_angstrom": 8.613, "positions_angstrom": {"B": [[5.08, 5.58, 4.86], [2.21, 5.8, 1.06], [5.85, 6.67, 1.99], [1.69, 4.72, 5.98], [3.31, 2.51, 8.14], [7.78, 0.07, 5.02], [0.62, 0.16, 2.56], [3.93, 0.28, 4.73], [3.47, 6.17, 5.34], [0.6, 6.16, 2.55], [8.42, 7.43, 0.32], [7.52, 8.59, 2.39], [6.82, 1.22, 1.27], [7.7, 5.18, 2.47], [4.63, 6.2, 3.06], [4.54, 7.37, 4.22], [2.93, 6.69, 2.65], [3.19, 7.4, 6.69], [5.41, 4.87, 0.46], [4.72, 7.82, 1.06], [5.21, 0.9, 0.81], [6.04, 7.23, 6.58], [8.13, 1.09, 3.72], [5.97, 1.19, 6.02], [6.22, 1.38, 8.14], [4.48, 6.09, 6.74], [3.13, 3.25, 1.18], [7.73, 5.24, 6.46], [5.07, 8.53, 8.06], [6.13, 2.34, 3.54], [7.31, 3.95, 1.22], [2.84, 4.1, 3.83], [4.92, 2.89, 1.95], [0.92, 4.64, 1.69], [7.42, 3.5, 3.0], [3.71, 1.62, 0.94], [5.29, 0.52, 3.6], [3.66, 5.36, 1.97], [5.84, 8.57, 2.1], [3.36, 1.25, 3.27], [7.36, 6.81, 3.06]], "C": [[6.38, 0.03, 7.11], [1.32, 7.81, 8.36], [0.03, 4.05, 0.39], [2.0, 1.41, 4.18], [7.59, 3.78, 5.44], [2.23, 7.27, 0.71], [4.0, 3.05, 6.98], [1.6, 7.61, 4.65], [0.25, 3.52, 4.73], [4.01, 3.19, 4.55], [0.8, 2.92, 8.42], [6.56, 2.66, 1.89], [1.34, 2.38, 2.89], [6.76, 5.52, 1.05], [6.33, 2.6, 7.11], [1.37, 5.51, 7.34], [3.52, 2.36, 5.79], [1.64, 6.97, 7.12], [5.84, 6.91, 5.09], [7.78, 0.15, 7.59], [0.06, 0.12, 6.33], [7.58, 2.93, 6.61], [6.59, 6.02, 7.31], [2.19, 3.49, 8.42], [8.32, 6.35, 5.48], [6.59, 1.13, 4.49], [0.4, 2.6, 6.95], [2.05, 3.63, 2.44], [0.02, 2.59, 3.56], [7.96, 0.94, 0.15], [1.72, 6.42, 3.7], [7.53, 6.17, 8.51], [6.49, 3.65, 4.54], [1.58, 0.7, 8.06], [3.84, 0.23, 7.19], [1.21, 3.24, 5.84], [8.56, 5.13, 7.89], [8.57, 7.52, 1.94], [0.75, 7.37, 5.98], [2.36, 5.32, 4.65], [4.51, 2.32, 3.39], [2.99, 1.06, 8.07], [5.28, 3.7, 6.74], [1.06, 1.2, 6.66], [4.37, 1.06, 5.97], [5.22, 3.98, 5.16], [1.35, 1.27, 1.82], [5.37, 5.06, 7.5], [3.14, 7.93, 1.59], [3.07, 7.68, 5.11], [7.33, 7.18, 4.65], [2.05, 1.98, 5.59], [1.07, 0.25, 4.02], [2.34, 4.93, 8.29], [0.76, 1.51, 0.42], [4.38, 4.21, 1.35], [2.84, 0.77, 1.89]], "H": [[3.34, 5.15, 7.98], [0.23, 5.79, 4.73], [4.96, 7.21, 8.61], [5.09, 5.17, 3.56], [0.54, 4.4, 4.19]]}}, "density": {"method": "It's an input.", "g_per_cm3": 2.94}, "pressure": {"method": "The static pressure at that density, in r²SCAN+rVV10 by our DFT code.", "known_error": "It was within 1.5 GPa of VASP's in 19 films. It depends on the quench, and isn't a prediction of a deposited film's stress.", "caution": "Some of these results are doubtful; see the notes after them.", "gpa": 14.9, "notes_on_the_results": {"caution": ["At this density the quenched network is strongly compressed, so the values below aren't those of a film that is free of stress."]}}, "thermal_conductivity": {"method": "Calculated by the harmonic theory of Allen and Feldman, in r²SCAN+rVV10 without spin, by our plane-wave PAW DFT code. That relaxed the cell's atoms again at its volume, to 0.003 eV/Å, and found its force constants by perturbation theory, at 500 eV and the k-point (¼, ¼, ¼). They were interpolated to 4×4×4 wavevectors. The long-ranged forces of the Born charges are left out in this cell, where the filled and empty levels at that k-point, which may be a defect's, lie within 0.5 eV, and the levels there are smeared by 0.05 eV. A mode's diffusivity sums its couplings to the others by the heat flux, and we gave that sum's delta function a Gaussian's standard deviation of 2.6 meV, which is four spacings of the lower half of the modes. The modes have Bose–Einstein statistics, and the structure is frozen at every temperature. Anharmonicity, the long free paths of sound waves, any electrons' heat and a film's interfaces are left out.", "known_error": "It failed its check, and can read far too low. For 17 films of silicon nitride, silicon and carbon at room temperature, it gave a median 0.7 of the measured value, and 0.4 to 1.0 for eight in ten. It told them apart no better than one constant does. Hydrogenated silicon came out at a third of the measured value, and a bulk diamond-like carbon at under a tenth. Three carbon films read 0.8 to 1.5 at room temperature, and 0.4 to 0.9 at 100 K.", "cautions": ["Some of these results are doubtful; see the notes after them."], "at_300_k_w_per_m_k": 2.07, "along_x_y_and_z_at_300_k_w_per_m_k": [2.03, 1.95, 2.22], "by_temperature_w_per_m_k": {"100 K": 0.474, "150 K": 0.914, "200 K": 1.35, "250 K": 1.75, "300 K": 2.07, "400 K": 2.54, "500 K": 2.84, "600 K": 3.03}, "notes_on_the_results": {"cautions": ["In this cell, halving or doubling the Gaussian changes the value at 300 K by 15%.", "In this cell, halving or doubling the Gaussian changes the value at 100 K by 45%."]}}, "run_times": ["r²SCAN+rVV10 relaxation, perturbation theory and Allen–Feldman sums in our DFT code (103 atoms): 300 s on 16 vCPUs (AMD EPYC)."]}